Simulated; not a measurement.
{"formula": "SiS2", "space_group": "P2_1/c", "property": "Seebeck coefficient against doping and temperature", "of": {"carriers": "electrons"}, "method": {"name": "Boltzmann equation at a constant relaxation time, on HSE06's bands with spin–orbit coupling, as our own script fitted them to its levels and r²SCAN's", "program": "The DFT code and BoltzTraP2 26.3.1", "known_error": "In our only tests with gaps over 1 eV in r²SCAN, on three oxides and TiCoSb, whose gaps reach 2.2 eV, it fell short of all 14 measured coefficients, typically by a third. Our checks add no k-points between the lines that a note describes, so a value can occasionally be off by several times what they show, above all where many bands cross near an edge, as in a supercell."}, "notes": ["Each mass is that of one parabolic band with as many electrons and the same conductivity or Seebeck coefficient.", "The values without an axis are for grains of all orientations side by side. In so low a symmetry the axes are the conductivity's principal ones, which are found anew at each doping and temperature.", "While one sign of carrier conducts, the coefficient depends on how the relaxation time changes with energy, and not on its length. The second set of values has scattering in proportion to the density of states, which in doped crystals missed measurements by more, nearly always falling short, and sometimes had the wrong sign.", "The highest power factor is sought among the dopings of 10¹⁷ to 10²¹ per cm³ that give the coefficient the carriers' own sign, and leave the Fermi level within 0.5 eV of the gap.", "Doping only moves the Fermi level in the static crystal's bands, which is crude at 10²¹ per cm³. Phonon drag and polarons are left out, and whether the crystal can be so doped or so heated isn't calculated.", "The remaining notes are on the crystal's structure and ground state.", "The gap in r²SCAN is typically 20 to 30% too narrow, by our tests."], "caution": "The crystal's structure or ground state is in some doubt; see the notes after the results.", "structure": {"cell": {"a": 7.39, "b": 7.52, "c": 15.081, "beta": 101.89}, "sites": [["Si", "4e", 0.0591, 0.1406, 0.3365], ["Si", "4e", 0.1966, 0.1294, 0.6645], ["Si", "4e", 0.3653, 0.1295, 0.0009], ["S", "4e", 0.0863, 0.611, 0.9036], ["S", "4e", 0.0894, 0.1276, 0.921], ["S", "4e", 0.2242, 0.6228, 0.2308], ["S", "4e", 0.2554, 0.1409, 0.2495], ["S", "4e", 0.4054, 0.1372, 0.5843], ["S", "4e", 0.4143, 0.6184, 0.5713]], "relaxed_in": "r²SCAN", "starting_structure": "a calculated one from the Materials Project"}, "values": {"net_doping_per_cm3": [1e+18, 1e+19, 1e+20, 1e+21], "seebeck_coefficient_microvolt_per_K": {"300 K": [-538, -340, -150, -27], "600 K": [-610, -412, -216, -57], "900 K": [-652, -454, -257, -84]}, "seebeck_coefficient_with_scattering_by_density_of_states_microvolt_per_K": {"300 K": [-517, -320, -129, -11], "600 K": [-584, -386, -190, -27], "900 K": [-621, -423, -226, -44]}, "seebeck_coefficient_by_axis_microvolt_per_K": {"best conducting": {"300 K": [-536, -339, -148, -30], "600 K": [-610, -412, -218, -62], "900 K": [-655, -457, -261, -89]}, "second": {"300 K": [-535, -338, -147, -24], "600 K": [-608, -410, -215, -48], "900 K": [-648, -450, -253, -71]}, "third": {"300 K": [-564, -366, -167, -23], "600 K": [-617, -418, -218, -73], "900 K": [-657, -458, -261, -110]}}, "conductivity_over_relaxation_time_1e18_per_ohm_m_s": {"300 K": [0.03, 0.3, 3.0, 25], "600 K": [0.029, 0.29, 2.9, 24], "900 K": [0.027, 0.27, 2.7, 23]}, "conductivity_over_relaxation_time_by_axis_1e18_per_ohm_m_s": {"best conducting": {"300 K": [0.043, 0.43, 4.2, 36], "600 K": [0.041, 0.41, 4.1, 36], "900 K": [0.039, 0.39, 3.9, 34]}, "second": {"300 K": [0.04, 0.4, 3.9, 32], "600 K": [0.038, 0.38, 3.7, 30], "900 K": [0.035, 0.35, 3.5, 28]}, "third": {"300 K": [0.0069, 0.069, 0.78, 5.4], "600 K": [0.0076, 0.076, 0.77, 5.9], "900 K": [0.0073, 0.073, 0.73, 6.3]}}, "fermi_level_above_the_conduction_band_bottom_eV": {"300 K": [-0.1, -0.04, 0.04, 0.28], "600 K": [-0.25, -0.13, 0.0, 0.27], "900 K": [-0.42, -0.24, -0.05, 0.25]}, "conductivity_mass_in_electron_masses": {"300 K": [0.94, 0.94, 0.95, 1.1], "600 K": [0.97, 0.98, 0.99, 1.2], "900 K": [1.0, 1.0, 1.0, 1.2]}, "seebeck_mass_in_electron_masses": {"300 K": [1.4, 1.4, 1.3, 0.9], "600 K": [1.2, 1.2, 1.2, 0.97], "900 K": [1.1, 1.1, 1.1, 0.97]}, "highest_power_factor_over_relaxation_time_1e10_W_per_m_K2_s": {"300 K": 6.7, "600 K": 15, "900 K": 22}, "doping_at_that_power_factor_per_cm3": {"300 K": 9e+19, "600 K": 2e+20, "900 K": 3e+20}, "seebeck_coefficient_at_that_power_factor_microvolt_per_K": {"300 K": -158, "600 K": -161, "900 K": -166}, "gap_of_these_bands_eV": 3.86}, "ground_state": {"method": "r²SCAN", "program": "dft", "energy_above_hull_meV_per_atom": 18, "magnetic_order": "none"}, "notes_on_the_results": {"notes": ["The bands are r²SCAN's, corrected by a fit to HSE06's own levels at 34 k-points. Near the edges the fit misses a point that is left out of it by about 3 meV, on average.", "The bands have a gap of 3.86 eV, against a gap of 3.18 eV in r²SCAN with spin–orbit coupling.", "The sums count the calculated bands' states within 1.2 eV of the band edges, with BoltzTraP2's limit on the Fermi function's argument (fd._FD_XMAX) set to 60. For the second set, our script finds the mean squared velocity at each energy in bins of 0.005 meV, on up to eight randomly shifted k-meshes.", "BoltzTraP2 interpolated the bands from 534 k-points that symmetry leaves distinct, and misses further points near the edges by about 2 meV. The crystal's lattice planes lie up to 14.8 Å apart, so each k-point near a band edge was put on a line of 16 across the zone, at right angles to those planes. As a check, the sums were repeated with lines of half as many, and with a Fourier series that is smoother from one line to the next, each time with other random shifts. That changes the given tables of Seebeck coefficients and conductivities by 3% or less, with a coefficient's size taken as at least 86 μV/K and at most 500.", "The remaining notes are on the crystal's structure and ground state.", "The crystal lies 18 meV per atom above another structure of this formula, one built by analogy with a form of GeS₂, in space group P2_1/c too, whose strongest bonds, judged by their lengths, form layers.", "Another structure of this formula, a measured one (COD 1010272) in space group Ibam, whose strongest bonds, judged by their lengths, form chains, lies 16 meV per atom below the crystal."]}, "run_times": {"this_property": ["r²SCAN+SOC single point with band energies, 5 runs (36 atoms, 12 k-points): from 18 s (bands at 4 k-points) to 92 s (bands at 52 k-points) on 16 vCPUs (AMD EPYC), summing to 5.0 min.", "Gaussian-process model of a hybrid's correction to the bands, 3 runs: 1 to 2 s each on 4 vCPUs (AMD EPYC), summing to 4 s.", "HSE06+SOC single point with band energies, 5 runs (36 atoms, 9 k-points, bands at 6 k-points, light settings): 1.9 to 4.2 min each on 32 vCPUs, summing to 12 min.", "r²SCAN+SOC single point with band energies, 6 runs (36 atoms, 12 k-points): from 3.3 min (bands at 69 k-points) to 10 min (bands at 68 k-points) on 16 vCPUs (Intel Xeon), summing to 32 min.", "BoltzTraP2, band interpolation and Boltzmann transport, 3 runs (36 atoms, 34 bands): from 22 s (270 irreducible k-points) to 33 s (534 irreducible k-points) on 4 vCPUs (AMD EPYC), summing to 83 s.", "Together these used 17 vCPU-hours."]}}